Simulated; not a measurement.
{"formula": "BaZnO2", "space_group": "P3_121", "property": "refractive index and optical absorption", "method": {"name": "r²SCAN by independent particles, moved to HSE06's gap, without excitons, local fields, phonons or spin–orbit coupling", "program": "dft", "known_error": "In our tests on 54 crystals with direct gaps over 1.2 eV, it missed the refractive index measured below the gap by 3% on average, while Abbe numbers were about a quarter too high, and absorption near the edge was often only half the measured."}, "notes": ["The onsets share the error of HSE06's gap. In our tests on 31 oxides and halides of Zn, Cd, Ga, In, Ge, Sn or Sb, HSE06's gap was nearly always narrower than the measured one, by 0.55 eV on average.", "The remaining notes are on the crystal's structure and ground state.", "The gap in r²SCAN is typically 20 to 30% too narrow, by our tests."], "structure": {"cell": {"a": 5.881, "c": 6.729}, "sites": [["Ba", "3a", 0.346, 0, "1/3"], ["Zn", "3b", 0.4162, 0, "5/6"], ["O", "6c", 0.1272, 0.7036, 0.9593]], "relaxed_in": "r²SCAN", "starting_structure": "a measured one from the Crystallography Open Database"}, "values": {"refractive_index_at_long_wavelengths": 1.9, "electronic_permittivity": 3.63, "refractive_index_at_589_nm": 1.95, "birefringence_at_long_wavelengths": 0.003, "birefringence_at_589_nm": 0.003, "abbe_number": 29, "onset_of_direct_absorption_at_1_per_μm_eV": 3.97, "onset_above_band_gap_eV": 0.04, "onset_of_direct_absorption_at_10_per_μm_eV": 4.78, "direct_absorption_at_589_nm_per_μm": 0, "efficiency_of_an_ideal_solar_cell_0.5_μm_thick_by_direct_absorption_percent": 0.0}, "ground_state": {"method": "r²SCAN", "program": "dft", "energy_above_hull_meV_per_atom": 0, "magnetic_order": "none"}, "notes_on_the_results": {"notes": ["Every transition is moved up by 1.08 eV, which makes the least direct gap 3.96 eV, as in HSE06. The band gap in HSE06 is 3.94 eV, and without phonons nothing is absorbed between the two.", "The transition across r²SCAN's least direct gap, at Γ, is allowed: its Kane energy 2|p|²/m is 2.8 eV, as a mean over polarisations (4.2 across c and 0.00 along c). That is summed over the 2 transitions within about 0.03 eV of the lowest.", "Some polarisation reaches 1 per μm at 3.96 eV, and at 4.17 eV all of them do, a spread of 0.20 eV. By axis, it is first reached at 3.96 eV across c and 4.17 eV along c.", "Up to 11 eV, the mean ε₂, smoothed, has peaks of 3.6 at 7.0 eV and 3.7 at 7.9 eV."]}, "run_times": {"this_property": ["HSE06 single point with band energies (12 atoms, 4×4×4 k-mesh, bands at 1 k-point): 1.7 min on 16 vCPUs (Intel Xeon).", "r²SCAN single point with independent-particle optics, 2 runs (12 atoms, 5×5×5 k-mesh): 24 s (1 k-point for the optics, 36 empty bands) and 8.2 min (57 empty bands) on 4 vCPUs (Intel Xeon).", "Together these used 62 vCPU-minutes."]}}